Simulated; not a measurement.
{"formula": "La6Ni3Ag", "space_group": "P2_1/m", "property": "relaxed structure and formation energy", "method": {"name": "r²SCAN", "program": "dft", "known_error": "On alloys and other crystals with few anions or none in our tests, it missed measured formation enthalpies by 0.05 eV per atom and volumes by 1.5% on average. Its competing phases and elements may have used any of our builds. Put on one zero, their energies agreed within 0.13 meV per atom in nine of ten, but about one magnetic run in fifty ended in another state."}, "notes": ["A learned potential took the relaxation's first steps, and DFT finished it. No distortion of lower symmetry was looked for, except any that an order of spins or orbitals brings, so the crystal may be unstable against one.", "The hull is built from a list of measured and predicted phases of these elements, in the same method. Most of those were relaxed by a learned potential and then loosely by DFT, which in a few left the potential's cell as it was.", "In our tests the cohesive energies of 22 transition metals missed by 0.4 eV per atom on average, and a compound carries its elements' errors in proportion.", "The states at the Fermi level are averaged over about 0.1 eV.", "A label such as La1 counts that element's sites, in the structure's order.", "The formation energy is relative to double hcp La, ferromagnetic fcc Ni and fcc Ag.", "Our list of phases has no other structure of this formula, so none was compared."], "caution": "Some of these results are doubtful; see the notes after them.", "structure": {"cell": {"a": 10.999, "b": 3.904, "c": 14.226, "beta": 109.84}, "sites": [["La", "2e", 0.0075, 0.25, 0.1175], ["La", "2e", 0.2435, 0.25, 0.8016], ["La", "2e", 0.3268, 0.25, 0.3273], ["La", "2e", 0.3331, 0.25, 0.5864], ["La", "2e", 0.6556, 0.25, 0.932], ["La", "2e", 0.944, 0.25, 0.5953], ["Ni", "2e", 0.1669, 0.25, 0.9839], ["Ni", "2e", 0.5726, 0.25, 0.523], ["Ni", "2e", 0.8527, 0.25, 0.3603], ["Ag", "2e", 0.5464, 0.25, 0.2218]], "relaxed_in": "r²SCAN", "before_relaxation": {"source": "a calculated one from the Alexandria database", "space_group": "P2_1/m", "cell": {"a": 11.103, "b": 3.939, "c": 13.758, "beta": 108.88}, "sites": [["La", "2e", 0.0197, 0.25, 0.1223], ["La", "2e", 0.2244, 0.25, 0.8021], ["La", "2e", 0.3339, 0.25, 0.3208], ["La", "2e", 0.3353, 0.25, 0.5895], ["La", "2e", 0.6489, 0.25, 0.935], ["La", "2e", 0.9346, 0.25, 0.593], ["Ni", "2e", 0.1642, 0.25, 0.9908], ["Ni", "2e", 0.5739, 0.25, 0.5239], ["Ni", "2e", 0.8595, 0.25, 0.3631], ["Ag", "2e", 0.5598, 0.25, 0.2109]]}}, "values": {"formation_energy_eV_per_atom": -0.179, "energy_above_hull_meV_per_atom": 61, "cohesive_energy_eV_per_atom": 4.22, "band_gap_eV": 0.0, "states_at_fermi_level_per_eV_per_atom": 0.9, "unenhanced_sommerfeld_coefficient_mJ_per_K2_per_mol_of_atoms": 2.13, "density_g_per_cm3": 6.46, "volume_Å3_per_atom": 28.73, "magnetic_order": "ferromagnetic", "kind_of_order_is_decided_in_this_method": false, "net_moment_μB_per_formula_unit": 0.53, "dimensions_of_bonding": 3, "is_polar": false, "nearest_neighbours_Å": {"Ni–Ni": 2.47, "La–Ni": 2.73, "La–Ag": 3.13}, "neighbours": {"La1": "3 Ni (2 at 2.77 and 1 at 2.99 Å) and 8 La at 3.76 to 3.90 Å", "La2": "3 Ni (2 at 2.93 and 1 at 2.99 Å), 2 Ag at 3.13 Å and 6 La at 3.52 to 3.90 Å", "La3": "3 Ni (2 at 2.82 and 1 at 3.16 Å), 1 Ag at 3.25 Å and 8 La at 3.66 to 4.02 Å", "La4": "5 Ni (2 at 2.90, 1 at 3.06 and 2 at 3.10 Å), 2 Ag at 3.25 Å and 8 La at 3.52 to 4.02 Å", "La5": "2 Ni at 2.73 Å (91° apart), 2 Ag at 3.20 Å and 3 La (1 at 3.87 and 2 at 3.90 Å)", "La6": "3 Ni (2 at 2.87 and 1 at 3.15 Å) and 9 La at 3.59 to 4.01 Å [1 more Ni at 3.86 Å]", "Ni1": "6 La (2 at 2.73, 2 at 2.77 and 2 at 2.99 Å) [octahedron, angles 83 to 102°]", "Ni2": "2 Ni at 2.47 Å (105° apart) and 6 La at 2.82 to 3.16 Å", "Ni3": "7 La at 2.87 to 3.15 Å and 1 Ag at 3.27 Å", "Ag": "7 La (2 at 3.13, 2 at 3.20 and 3 at 3.25 Å) and 1 Ni at 3.27 Å"}, "shortest_distances_of_other_pairs_Å": {"Ag–Ag": 3.9}, "lowest_mixture_of_other_formulas": [{"formula": "La12Ni6Ag", "space_group": "Im-3", "share_of_atoms": 0.831, "formation_energy_eV_per_atom": -0.23, "structure_is_from": "Alexandria"}, {"formula": "La4Ni2Ag3", "space_group": "P2/m", "share_of_atoms": 0.169, "formation_energy_eV_per_atom": -0.289, "structure_is_by_analogy": true}], "energy_above_that_mixture_meV_per_atom": 61}, "notes_on_the_results": {"notes": ["The magnetic order is undecided, since a rougher run with opposed spins, which are slight within the atomic spheres, ended near or below parallel spins and wasn't followed up. DFT often gives a metal weak moments that the real one lacks, so this one's may not be real."]}, "run_times": {"relaxation_and_ground_state": ["The learned potential PET-OMat, first guess at the structure, which DFT may not use (20 atoms): 10 s on 4 vCPUs (AMD EPYC).", "r²SCAN single point (20 atoms, 18 k-points, spin-polarised): 2.0 min on 4 vCPUs (Intel Xeon).", "r²SCAN single point, 13 runs (20 atoms): from 18 s (60 k-points, light settings) to 3.8 min (168 k-points, spin-polarised) on 16 vCPUs, summing to 19 min.", "r²SCAN relaxation (20 atoms, 72 k-points, spin-polarised, 9 steps): 6.4 min on 16 vCPUs (Intel Xeon).", "r²SCAN single point with band energies (20 atoms, 168 k-points, bands at 138 k-points, spin-polarised): 5.0 min on 16 vCPUs (Intel Xeon).", "Together these used 8.3 vCPU-hours."]}}